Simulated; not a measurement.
{"formula": "SrSnO3", "space_group": "Pm-3m", "property": "Seebeck coefficient against doping and temperature", "of": {"carriers": "electrons"}, "method": {"name": "Boltzmann equation at a constant relaxation time, on r²SCAN's bands with spin–orbit coupling", "program": "The DFT code and BoltzTraP2 26.3.1"}, "notes": ["BoltzTraP2 interpolated the bands from 98 k-points that symmetry leaves distinct, and misses further points near the edges by about 1 meV.", "Each mass is that of one parabolic band with as many electrons and the same conductivity or Seebeck coefficient.", "While one sign of carrier conducts, the coefficient depends on how the relaxation time changes with energy, and not on its length. The second set of values has scattering in proportion to the density of states, which in doped crystals missed measurements by more, nearly always falling short, and sometimes had the wrong sign.", "The highest power factor is sought among the dopings of 10¹⁷ to 10²¹ per cm³ that give the coefficient the carriers' own sign, and leave the Fermi level within 0.5 eV of the gap.", "Doping only moves the Fermi level in the static crystal's bands, which is crude at 10²¹ per cm³. Phonon drag and polarons are left out, and whether the crystal can be so doped or so heated isn't calculated.", "The remaining notes are on the crystal's structure and ground state.", "The gap of an oxide of Zn, Cd, In or tetravalent Sn in r²SCAN is often half the real one."], "caution": "Some of these results are doubtful; see the notes after them.", "values": {"net_doping_per_cm3": [1e+18, 1e+19, 1e+20, 1e+21], "seebeck_coefficient_microvolt_per_K": {"300 K": [-305, -129, -33, null], "600 K": [-394, -205, -66, null], "900 K": [-448, -255, -95, null]}, "seebeck_coefficient_with_scattering_by_density_of_states_microvolt_per_K": {"300 K": [-257, -94, -19, null], "600 K": [-346, -161, -39, null], "900 K": [-397, -206, -59, null]}, "conductivity_over_relaxation_time_1e18_per_ohm_m_s": {"300 K": [0.12, 1.2, 11, null], "600 K": [0.12, 1.2, 11, null], "900 K": [0.11, 1.1, 10, null]}, "fermi_level_above_the_conduction_band_bottom_eV": {"300 K": [-0.02, 0.06, 0.32, null], "600 K": [-0.1, 0.03, 0.31, null], "900 K": [-0.21, -0.01, 0.3, null]}, "conductivity_mass_in_electron_masses": {"300 K": [0.23, 0.24, 0.26, null], "600 K": [0.24, 0.24, 0.27, null], "900 K": [0.25, 0.25, 0.27, null]}, "seebeck_mass_in_electron_masses": {"300 K": [0.23, 0.23, 0.24, null], "600 K": [0.23, 0.23, 0.24, null], "900 K": [0.23, 0.24, 0.24, null]}, "highest_power_factor_over_relaxation_time_1e10_W_per_m_K2_s": {"300 K": 2.0, "600 K": 5.5, "900 K": 10}, "doping_at_that_power_factor_per_cm3": {"300 K": 1e+19, "600 K": 3e+19, "900 K": 5e+19}, "seebeck_coefficient_at_that_power_factor_microvolt_per_K": {"300 K": -129, "600 K": -131, "900 K": -133}, "gap_of_these_bands_eV": 2.2}, "structure": {"cell": {"a": 4.06}, "sites": [["Sr", "1a", 0, 0, 0], ["Sn", "1b", 0.5, 0.5, 0.5], ["O", "3c", 0, 0.5, 0.5]], "relaxed_in": "r²SCAN", "starting_structure": "a calculated one from the Materials Project"}, "ground_state": {"method": "r²SCAN", "program": "dft", "energy_above_hull_meV_per_atom": 35, "magnetic_order": "none"}, "notes_on_the_results": {"notes": ["The bands have a gap of 2.20 eV, against a gap of 2.20 eV without spin–orbit coupling.", "Within 0.3 eV of their bottom, the conduction bands have minima at Γ (one valley).", "A null Seebeck coefficient at one doping is where the Fermi level would lie over 0.5 eV beyond the gap, which wasn't calculated.", "The remaining notes are on the crystal's structure and ground state.", "The crystal lies 35 meV per atom above another structure of this formula, a measured one (COD 9014162) in space group Pnma."], "on_the_method": {"known_error": "In our only tests with gaps over 1 eV in r²SCAN, on three oxides and TiCoSb, whose gaps reach 2.2 eV, it fell short of all 14 measured coefficients, typically by a third."}}, "run_times": {"this_property": ["r²SCAN+SOC single point with band energies, 3 runs (5 atoms, 128 k-points): from 8 s (bands at 8 k-points) to 13 s (bands at 95 k-points) on 4 vCPUs (AMD EPYC), summing to 32 s.", "BoltzTraP2, band interpolation and Boltzmann transport (5 atoms, 7 bands, 98 irreducible k-points): 6 s on 4 vCPUs (AMD EPYC).", "BoltzTraP2, band interpolation and search for valleys (5 atoms, 7 bands, 98 irreducible k-points): 3 s on 4 vCPUs (AMD EPYC).", "Together these used 2.7 vCPU-minutes."]}}